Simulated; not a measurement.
{"formula": "Ba4Ru3O10", "space_group": "Cmce", "property": "the elastic constants, and the bulk, shear and Young's moduli", "method": {"name": "small strains, starting from the crystal as relaxed in r²SCAN", "program": "VASP 6.6.1", "run_in": "r²SCAN", "as_run": ["VASP strained the relaxed crystal, in r²SCAN."], "in_general": "The cell is strained slightly along each independent direction, its atoms are relaxed, and the elastic constants are read from the stresses, in the ground state's own method and magnetic order. The moduli are Hill's means for a dense polycrystal at 0 K. They say how a perfect crystal gives at first, and nothing of when it yields or breaks. Our DFT code, VASP or ABINIT gives the forces and stresses, and our own scripts fit the constants to them. Outside our DFT code they also relax the atoms, and they correct VASP's stress for its cutoff."}, "notes": ["VASP strained the relaxed crystal, in r²SCAN."], "structure": {"cell": {"a": 5.781, "b": 13.274, "c": 13.101}, "sites": [["Ba", "8f", 0, 0.0351, 0.3618], ["Ba", "8f", 0, 0.2385, 0.1108], ["Ru", "4a", 0, 0, 0], ["Ru", "8f", 0, 0.1241, 0.8509], ["O", "8e", 0.25, 0.3774, 0.25], ["O", "8f", 0, 0.0337, 0.1533], ["O", "8f", 0, 0.2318, 0.354], ["O", "16g", 0.2297, 0.1113, 0.9638]], "relaxed_in": "r²SCAN", "starting_structure": "a calculated one from the Materials Project"}, "values": {"bulk_modulus_in_GPa": 108, "shear_modulus_in_GPa": 48, "Young's_modulus_in_GPa": 126}, "notes_on_the_results": {"notes": ["Elastic constants in GPa (atoms relaxed under strains of about 1%, x along a and y in the plane of a and b): C₁₁ = 184, C₁₂ = 76.6, C₁₃ = 68.1, C₂₂ = 186, C₂₃ = 79.0, C₃₃ = 160, C₄₄ = 51.3, C₅₅ = 45.8, C₆₆ = 44.0.", "A polycrystal, by Hill's mean: bulk modulus 108 GPa, shear modulus 48.4 GPa, Young's modulus 126 GPa, Poisson's ratio 0.31."]}, "run_times": {"this_calculation": ["The learned potential PET-OMat, finite-difference Hessian to precondition DFT's relaxation, 7 runs (34 atoms): 11 to 15 s each on 4 vCPUs (Intel Xeon), summing to 92 s.", "VASP, r²SCAN relaxation in a fixed cell for the elastic constants, 7 runs (34 atoms, 500 k-points, spin-polarised): from 4.6 h (3 steps) to 14 h (6 steps) on 32 vCPUs, summing to 63 h.", "VASP, r²SCAN single point for the elastic constants (34 atoms, 500 k-points, spin-polarised): 1.9 h on 32 vCPUs (AMD EPYC).", "Together these used 2082 vCPU-hours."]}}